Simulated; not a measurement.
{"formula": "KYb(BH4)4", "space_group": "C2/c", "property": "magnetic ground state among collinear orders", "method": {"name": "r²SCAN", "program": "dft", "known_error": "On compounds of Ce, Yb and the actinides in our tests, it told rightly whether a magnet has a net moment or is an antiferromagnet in 29 of 41, and gave moments to 30 of 43 that have no magnetic order."}, "notes": ["The moments are spins alone, and a site's is that within a sphere whose radius is about 0.4 of its atom's shortest bond.", "The values with spin–orbit coupling rest on a further run, with no atom moved and the spins started along c. All the others leave it out.", "r²SCAN binds trivalent Yb too weakly, by about 0.6 eV for each Yb atom beyond its usual error, and divalent YbCl₂ by 0.4, in our tests against measurement. It also puts Yb's filled 4f levels too high, which narrows the gap of a compound of divalent Yb or closes it.", "Beside the open 4f shell of trivalent Ce, Eu or Yb, the gap in r²SCAN usually opens at the 4f levels, and was 4 to 8 times too narrow in our tests on five oxides.", "With spin–orbit coupling a gap in r²SCAN is usually too narrow, so it needn't be nearer the real one than the gap without."], "caution": "Some of these results are doubtful; see the notes after them.", "structure": {"cell": {"a": 8.298, "b": 12.412, "c": 9.612, "beta": 90.37}, "sites": [["K", "4a", 0, 0, 0], ["Yb", "4e", 0, 0.3659, 0.25], ["B", "8f", 0.0009, 0.2575, 0.0416], ["B", "8f", 0.237, 0.4817, 0.2508], ["H", "8f", 0.0053, 0.2087, 0.9344], ["H", "8f", 0.0201, 0.3545, 0.4807], ["H", "8f", 0.1084, 0.2283, 0.3805], ["H", "8f", 0.1285, 0.2509, 0.1086], ["H", "8f", 0.1407, 0.4905, 0.8403], ["H", "8f", 0.1468, 0.0391, 0.249], ["H", "8f", 0.1662, 0.4844, 0.1378], ["H", "8f", 0.2278, 0.1137, 0.7278]], "relaxed_in": "r²SCAN", "starting_structure": "a measured one from the Crystallography Open Database"}, "values": {"magnetic_order": "antiferromagnetic", "kind_of_order_is_decided_in_this_method": false, "net_moment_μB_per_formula_unit": 0.0, "site_moments_μB": {"Yb": [0.9, -0.9]}, "with_spin_orbit": {"sizes_of_spin_moments_μB": {"Yb": 0.83}}, "without_it_on_the_same_k_points": {"sizes_of_spin_moments_μB": {"Yb": 0.9}}, "list_of_orders_from_another_structure_or_filling": [{"order": "spins opposed in half of the Yb–Yb pairs at 5.90 Å, half at 6.97 Å and half at 7.45 Å", "energy_meV_per_magnetic_atom": -130}, {"order": "spins opposed in half of the Yb–Yb pairs at 5.90 Å, half at 6.97 Å and none at 7.45 Å", "energy_meV_per_magnetic_atom": -90}, {"order": "spins opposed in half of the Yb–Yb pairs at 5.90 Å, half at 6.97 Å and all at 7.45 Å", "energy_meV_per_magnetic_atom": -62}, {"order": "parallel spins", "energy_meV_per_magnetic_atom": 0}, {"order": "spins opposed in all of the Yb–Yb pairs at 5.90 Å, half at 6.97 Å and half at 7.45 Å", "energy_meV_per_magnetic_atom": 0.6}, {"order": "the ground state's order (spins opposed in all of the Yb–Yb pairs at 5.90 Å, all at 6.97 Å and none at 7.45 Å)", "energy_meV_per_magnetic_atom": 0.6}]}, "ground_state": {"method": "r²SCAN", "program": "dft", "energy_above_hull_meV_per_atom": 31}, "notes_on_the_results": {"notes": ["By their coarse meshes of k-points, the list's energies can be several meV off.", "The crystal's relaxation began in space group Cmcm with 44 atoms in the primitive cell, and didn't keep that symmetry.", "The magnetic order is undecided, since the lowest states are too close to rank with confidence. One of them has a net moment of 1.0 μB per formula unit, and the values are for another. Spins are opposed in all of the Yb–Yb pairs at 5.85 Å and in all at 6.95 Å. The spins form alternating (001) layers, 4.8 Å apart.", "This is the lowest state found from ten collinear starts. The list's distances and energies, per Yb, are from rougher runs with fewer k-points, on the structure to which parallel spins first relaxed. With the two compared states relaxed and with the full k-points, this state lies within 0.1 meV per Yb of parallel spins. The gap depends on the order: in r²SCAN and on the same k-points, another state, with a net moment of 1.0 μB per formula unit, has a gap that is 0.06 eV narrower. The list leaves out further states, from +0.6 up.", "Parallel spins gain 147 meV per Yb by a distortion that changes the crystal's symmetry, to which an opposed order led, and the comparison allows for that. Much of that gain may come from another filling of the f orbitals, and not from the atoms' moves.", "The list is from before parallel spins gained 147 meV per Yb, so its differences hold much of that gain, and aren't couplings of the spins."]}}